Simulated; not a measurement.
{"formula": "BaGaAlTe4", "space_group": "P4/nbm", "property": "surface energy and band edges", "of": {"face": "(1 0 0)", "termination": "2 Te, with BaGaAl at 1.44 Å beneath it as cut"}, "method": {"name": "r²SCAN+rVV10 on a slab, with HSE06 for the band edges that are marked so", "program": "dft", "known_error": "In our tests on ten faces, ionisation energies were on average 0.4 eV off in HSE06 and 0.8 in r²SCAN, and up to 1.1 and 1.7 too low (MgO), and seven faces' affinities 0.3 and 0.4 eV off on average, and up to 0.9 and 1.2; the surface energy is untested."}, "notes": ["The cut breaks 7.0 Ba–Te (3.59 Å) bonds per nm², for the two new faces together.", "The slab is bare and stoichiometric. A learned potential (PET-OMat) chose its cut and starting positions, from which r²SCAN+rVV10 relaxed it, with its middle held. A reconstruction may have been missed.", "The remaining notes are on the crystal's structure and ground state.", "The gap in r²SCAN+rVV10 is typically 20 to 30% too narrow, by our tests.", "With spin–orbit coupling a gap in r²SCAN+rVV10 is usually too narrow, so it needn't be nearer the real one than the gap without."], "values": {"surface_energy_J_per_m2": 0.33, "ionisation_energy_eV": 5.63, "electron_affinity_eV": 4.33, "ionisation_energy_hse06_eV": 5.81, "electron_affinity_hse06_eV": 4.14, "gap_at_face_eV": 1.3, "tensile_surface_stress_averaged_over_directions_N_per_m": 0.5, "outer_atoms_move_out_from_slab_middle_A": {"Te": 0.05}}, "structure": {"origin_choice": 2, "cell": {"a": 8.511, "c": 6.724}, "sites": [["Ba", "2a", 0.25, 0.25, 0], ["Ga", "2c", 0.75, 0.25, 0], ["Al", "2d", 0.75, 0.25, 0.5], ["Te", "8m", 0.0812, 0.9188, 0.2525]], "relaxed_in": "r²SCAN+rVV10", "starting_structure": "a calculated one, made by putting other elements into a structure from the Materials Project or the Crystallography Open Database and relaxing it with the learned potential PET-OMat", "slab": {"atoms": 42, "thickness_A": 25.5, "surface_cell": {"a": 6.72, "b": 8.51, "gamma": 90.0}}}, "ground_state": {"method": "r²SCAN+rVV10", "program": "dft", "energy_above_hull_meV_per_atom": 0, "magnetic_order": "none"}, "notes_on_the_results": {"notes": ["The values leave out spin–orbit coupling, which takes the crystal's gap from 1.30 to 1.05 eV, and can move both band edges."]}, "run_times": {"this_property": ["The learned potential PET-OMat, first guess at the structure, which DFT may not use (14 atoms): 11 s on 4 vCPUs (Intel Xeon).", "The learned potential PET-OMat, screening and relaxations of candidate slabs, 3 runs (at most 128 atoms): from 67 s (1 face) to 7.0 min (12 faces) on 16 vCPUs (AMD EPYC), summing to 9.6 min.", "r²SCAN+rVV10 relaxation in a fixed cell, 6 runs (cell with vacuum): from 17 s (42 atoms, 6 k-points, 4 steps) to 84 s (84 atoms, 4 k-points, 5 steps) on 16 vCPUs (AMD EPYC), summing to 4.7 min.", "r²SCAN+rVV10 single point, 7 runs (cell with vacuum): from 13 s (28 atoms, 9 k-points) to 73 s (84 atoms, 4 k-points) on 16 vCPUs (AMD EPYC), summing to 4.3 min.", "r²SCAN+rVV10 single point, 5 runs: from 12 s (14 atoms, 3×3×3 k-mesh) to 53 s (56 atoms, 1 k-point, cell with vacuum) on 4 vCPUs (AMD EPYC), summing to 2.4 min.", "r²SCAN+rVV10 single point with band energies, 3 runs (cell with vacuum): from 63 s (42 atoms, 9 k-points, bands at 20 k-points) to 2.9 min (70 atoms, 6 k-points, bands at 11 k-points) on 16 vCPUs (AMD EPYC), summing to 6.5 min.", "r²SCAN+rVV10 single point with band energies, 2 runs (14 atoms, bands at 1 k-point): 12 s (36 k-points) and 13 s (3×3×3 k-mesh) on 4 vCPUs (AMD EPYC).", "HSE06 single point with band energies (14 atoms, 36 k-points, bands at 1 k-point): 21 s on 16 vCPUs (AMD EPYC).", "HSE06 single point, 3 runs (cell with vacuum): from 45 s (56 atoms, 1 k-point) to 81 s (42 atoms, 2 k-points) on 16 vCPUs (AMD EPYC), summing to 3.0 min.", "Together these used 7.8 vCPU-hours.", "These runs were for 3 cuts of its faces together."]}}